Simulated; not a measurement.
{"formula": "SbAsTe3", "space_group": "C2/m", "property": "phonon spectrum", "method": {"name": "harmonic phonons by finite displacements in r²SCAN+rVV10", "program": "The DFT code for the forces and phonopy 4.13 for the interpolation, with our own scripts for the force constants and sums", "known_error": "In our tests of r²SCAN on insulators without moments, the highest optical frequency at Γ, without any longitudinal shift, was typically 1.3% from the measured one (91 crystals) and the entropy at 298 K 1.2% (62), with nine in ten within about 6 and 4%, but one soft polar mode was 30% too low."}, "notes": ["The force constants are from frozen waves at 6 distinct wavevectors, on a superlattice that is at least 8 Å across.", "The LO–TO splitting is from Born charges and ε∞ found by perturbation theory with r²SCAN.", "The sums over the modes are given whether or not the crystal survives to each temperature, and leave out anharmonicity and thermal expansion.", "An instability between the calculated wavevectors could be missed, as could a weak one to a uniform strain.", "The Debye temperature is that of a Debye spectrum with the same mean frequency, and can lie far from the usual one, which rests on the sound waves.", "The dispersion's lines are in the reciprocal axes of the conventional cell, and run from Γ up to the wave that doubles the primitive cell. A point with * is interpolated, which is least sure for the lowest branches, and can make a real mode imaginary. At ζ = 0 the longitudinal modes have their shift for that direction. On a superlattice under 10 Å across, a low mode with * can be off by half or more, as one was in our test of HfVGe. Here the interpolation may well make the lowest modes too soft.", "Wavevectors q are in the reciprocal axes of the conventional cell.", "The values leave out spin–orbit coupling.", "The remaining notes are on the crystal's structure and ground state.", "The ground state's two gaps alone don't show whether spin–orbit coupling has inverted the bands.", "Without spin–orbit coupling, a narrow gap in r²SCAN+rVV10 of a compound of Sb, Te, Hg or Tl can be too wide as well as too narrow.", "With spin–orbit coupling a gap in r²SCAN+rVV10 is usually too narrow, unless the bands are inverted, so it needn't be nearer the real one than the gap without."], "caution": "Some of these results are doubtful; see the notes after them.", "values": {"has_imaginary_modes": false, "highest_frequency_cm-1": 195, "optical_frequencies_at_gamma_cm-1": [37, 40, 45, 47, 53, 55, 64, 71, 80, 84, 84, 91, 95, 98, 98, 104, 108, 116, 118, 119, 120, 157, 163, 167, 174, 190, 193], "frequencies_at_zone_boundary_cm-1": {"q = (1, 0, 0)": [18, 23, 37, 37, 41, 44, 48, 51, 57, 64, 71, 72, 82, 91, 96, 96, 104, 104, 104, 108, 112, 116, 118, 121, 158, 166, 173, 173, 193, 193], "q = (1, 0, 1/2)": [21, 25, 29, 37, 44, 45, 48, 53, 57, 62, 74, 82, 88, 88, 97, 97, 102, 105, 106, 108, 114, 116, 118, 134, 148, 154, 169, 178, 190, 195], "q = (0, 0, 1/2)": [23, 23, 30, 34, 40, 42, 47, 51, 53, 58, 73, 86, 91, 96, 98, 102, 104, 107, 108, 108, 110, 115, 122, 134, 155, 158, 172, 178, 190, 192], "q = (1/2, 1/2, 1/2)": [40, 44, 47, 54, 55, 59, 62, 63, 74, 75, 80, 84, 92, 93, 100, 102, 102, 105, 107, 109, 112, 114, 119, 121, 131, 137, 158, 162, 189, 189], "q = (1/2, 1/2, 0)": [41, 45, 48, 49, 54, 55, 64, 69, 74, 78, 78, 80, 84, 85, 96, 99, 106, 107, 107, 108, 112, 113, 116, 118, 149, 149, 152, 157, 188, 190]}, "dispersion_cm-1": {"(ζ, 0, 0)": {"ζ = 0": [0, 0, 0, 38, 40, 45, 47, 53, 55, 64, 72, 80, 83, 86, 91, 95, 98, 99, 104, 109, 116, 118, 119, 120, 157, 165, 167, 177, 191, 193], "ζ = 1/2*": [13, 14, 25, 36, 43, 45, 49, 50, 57, 63, 70, 79, 85, 86, 92, 96, 99, 101, 104, 109, 116, 116, 118, 120, 158, 165, 169, 176, 192, 193], "ζ = 1": [18, 23, 37, 37, 41, 44, 48, 51, 57, 64, 71, 72, 82, 91, 96, 96, 104, 104, 104, 108, 112, 116, 118, 121, 158, 166, 173, 173, 193, 193]}, "(0, ζ, 0)": {"ζ = 0": [0, 0, 0, 37, 40, 45, 47, 54, 55, 64, 71, 83, 84, 91, 95, 96, 98, 104, 109, 116, 117, 119, 120, 146, 157, 163, 167, 174, 191, 193], "ζ = 1/2*": [42, 43, 44, 52, 54, 56, 66, 67, 74, 76, 79, 80, 84, 85, 97, 99, 105, 106, 107, 109, 113, 113, 116, 117, 150, 150, 151, 156, 189, 189], "ζ = 1": [18, 23, 37, 37, 41, 44, 48, 51, 57, 64, 71, 72, 82, 91, 96, 96, 104, 104, 104, 108, 112, 116, 118, 121, 158, 166, 173, 173, 193, 193]}, "(0, 0, ζ)": {"ζ = 0": [0, 0, 0, 40, 44, 45, 47, 53, 55, 64, 73, 80, 83, 91, 95, 97, 98, 104, 109, 115, 116, 118, 119, 131, 157, 165, 167, 176, 191, 193], "ζ = 1/4*": [13, 19, 21, 34, 42, 47, 48, 51, 56, 59, 74, 85, 88, 93, 94, 99, 99, 104, 107, 112, 113, 118, 121, 133, 156, 160, 171, 177, 190, 193], "ζ = 1/2": [23, 23, 30, 34, 40, 42, 47, 51, 53, 58, 73, 86, 91, 96, 98, 102, 104, 107, 108, 108, 110, 115, 122, 134, 155, 158, 172, 178, 190, 192]}}, "density_of_states": {"bin_width_cm-1": 10, "percent_of_modes": [0, 1, 2, 5, 8, 7, 6, 7, 7, 10, 12, 9, 4, 3, 4, 5, 3, 1, 4, 2]}, "mean_frequency_cm-1": 98, "mean_frequency_by_element_cm-1": {"Sb": 98, "As": 120, "Te": 91}, "debye_temperature_of_the_mean_frequency_K": 188, "widest_gap_cm-1": 6, "branch_groups": [{"branches": 28, "range_cm-1": [0, 179], "kinetic_energy_percent": {"Te": 62, "Sb": 21, "As": 17}}, {"branches": 2, "range_cm-1": [185, 195], "kinetic_energy_percent": {"As": 67, "Te": 30}}], "zero_point_energy_meV_per_atom": 18.3, "vibrational_free_energy_meV_per_atom": {"50 K": 17, "100 K": 8, "200 K": -23, "298 K": -66, "600 K": -243, "1000 K": -537}, "vibrational_entropy_J_per_K_mol_atoms": {"50 K": 9.4, "100 K": 21.6, "200 K": 37.3, "298 K": 46.9, "600 K": 64.1, "1000 K": 76.8}, "isochoric_heat_capacity_J_per_K_mol_atoms": {"50 K": 13.8, "100 K": 20.8, "200 K": 23.8, "298 K": 24.4, "600 K": 24.8, "1000 K": 24.9}, "isochoric_specific_heat_at_298_K_J_per_g_K": 0.21, "mean_on_site_force_constant_N_per_m": {"Sb": 82, "As": 77, "Te": 73}, "rms_displacement_along_one_axis_at_298_K_Å": null, "rms_displacement_along_one_axis_at_0_K_Å": null, "rms_displacement_by_axis_at_298_K_Å": null}, "structure": {"cell": {"a": 14.746, "b": 4.151, "c": 10.344, "beta": 96.66}, "sites": [["Sb", "4i", 0.1984, 0, 0.1413], ["As", "4i", 0.3795, 0, 0.5556], ["Te", "4i", 0.0323, 0, 0.3021], ["Te", "4i", 0.2201, 0, 0.6518], ["Te", "4i", 0.381, 0, 0.0456]], "relaxed_in": "r²SCAN+rVV10", "starting_structure": "a calculated one, made by putting other elements into a structure from the Materials Project or the Crystallography Open Database and relaxing it with the learned potential PET-OMat"}, "ground_state": {"method": "r²SCAN+rVV10", "program": "dft", "energy_above_hull_meV_per_atom": 16, "magnetic_order": "none"}, "notes_on_the_results": {"notes": ["No mode is imaginary at the wavevectors that were calculated. Between them the interpolation dips to 9i cm⁻¹ in a few modes, which is probably its own error.", "The optical frequencies at Γ are without the shift of the longitudinal modes, which takes none above the highest.", "The zone's boundary is listed only where a wave doubles the cell. The softest mode there has 57% of its kinetic energy on Te, 25% on Sb and 18% on As, and moves the atoms mostly along b.", "The displacements are unsettled and may be far off, and the sums at 50 to 200 K are less sure than the rest, since they rest on the longest waves, which the interpolation makes too soft.", "The remaining notes are on the crystal's structure and ground state.", "Another structure of this formula, one from Alexandria in space group Pnma, lies 6 meV per atom below the crystal."]}, "run_times": {"this_property": ["r²SCAN+rVV10 single point, 83 runs: from 12 s (10 atoms, 192 k-points) to 58 s (20 atoms, 96 k-points) on 16 vCPUs (AMD EPYC), summing to 55 min.", "r²SCAN DFPT permittivity and Born charges with their ground state (10 atoms, 120 k-points, further k-points of its own for the field's response): 16 min on 4 vCPUs (AMD EPYC).", "phonopy, phonon spectrum and thermal properties from given force constants (10 atoms): 3 s on 4 vCPUs (Intel Xeon).", "phonopy, phonon density of states from given force constants (10 atoms): 2 s on 4 vCPUs (Intel Xeon).", "phonopy, phonon dispersion from given force constants (10 atoms): 1 s on 4 vCPUs (Intel Xeon).", "Together these used 16 vCPU-hours."]}}